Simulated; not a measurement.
{"formula": "CaLaFeSbO6", "space_group": "P1", "property": "electric field gradients and quadrupole couplings", "method": {"name": "r²SCAN+U (U = 2.5 eV on Fe)", "program": "dft", "known_error": "In our tests on 74 crystals, none a known magnet or with a U, 83 quadrupole couplings lay typically 10% from the measured ones, but small ones can be far off, and in four salts with nearly degenerate d orbitals Fe's Mössbauer splittings were mostly 1.6 to 3 times too large."}, "notes": ["The gradients are for atoms at rest. Vzz is the tensor's principal value of largest size. A coupling is the size of eQVzz/h, for the isotope's tabulated quadrupole moment Q (Stone, IAEA, INDC(NDS)-0833, 2021). A site's number counts its element's sites in the structure's order.", "Spin–orbit coupling is left out, which can move the gradients at and beside Sb. In our tests it moved some heavy elements' by next to nothing, and Bi's in Bi₂Se₃ by over half.", "The gradients are those of the magnetic state, whose order, uneven filling of the orbitals or slight distortion can give a site a gradient or an asymmetry that the structure's symmetry forbids. Where it makes a site's atoms differ, the largest is given. An NQR line leaves out the hyperfine field of that order, which would split it.", "The remaining notes are on the crystal's structure and ground state.", "In our tests on oxides, the gap in r²SCAN with a U missed measured ones by 0.5 eV on average, and was about as often too wide as too narrow.", "r²SCAN+U can choose the wrong magnetic order, or give one to a crystal that really has none."], "caution": "The crystal's structure or ground state is in some doubt; see the notes after the results.", "values": {"sites": {"Ca1": {"Vzz_1e21_V_per_m2": -2.64, "asymmetry": 0.23, "isotope": "43Ca", "quadrupole_coupling_size_MHz": 2.61, "highest_NQR_line_MHz": 0.556}, "Ca2": {"Vzz_1e21_V_per_m2": -1.9, "asymmetry": 0.54, "isotope": "43Ca", "quadrupole_coupling_size_MHz": 1.87, "highest_NQR_line_MHz": 0.389}, "La1": {"Vzz_1e21_V_per_m2": -14.0, "asymmetry": 0.14, "isotope": "139La", "quadrupole_coupling_size_MHz": 69.6, "highest_NQR_line_MHz": 14.9}, "La2": {"Vzz_1e21_V_per_m2": -10.5, "asymmetry": 0.1, "isotope": "139La", "quadrupole_coupling_size_MHz": 52.5, "highest_NQR_line_MHz": 11.2}, "Fe1": {"Vzz_1e21_V_per_m2": 16.8, "asymmetry": 0.04}, "Fe2": {"Vzz_1e21_V_per_m2": 16.0, "asymmetry": 0.09}, "Sb1": {"Vzz_1e21_V_per_m2": 2.93, "asymmetry": 0.31, "Vzz_axis": "at 89° to its shortest bond (to O)", "isotope": "121Sb", "quadrupole_coupling_size_MHz": 38.5, "highest_NQR_line_MHz": 11.3}, "Sb2": {"Vzz_1e21_V_per_m2": 3.95, "asymmetry": 0.51, "Vzz_axis": "towards a neighbouring O", "isotope": "121Sb", "quadrupole_coupling_size_MHz": 51.9, "highest_NQR_line_MHz": 14.9}, "O1": {"Vzz_1e21_V_per_m2": 8.2, "asymmetry": 0.14, "isotope": "17O", "quadrupole_coupling_size_MHz": 5.08, "highest_NQR_line_MHz": 1.52}, "O2": {"Vzz_1e21_V_per_m2": 8.24, "asymmetry": 0.07, "isotope": "17O", "quadrupole_coupling_size_MHz": 5.1, "highest_NQR_line_MHz": 1.53}, "O3": {"Vzz_1e21_V_per_m2": 8.14, "asymmetry": 0.09, "isotope": "17O", "quadrupole_coupling_size_MHz": 5.04, "highest_NQR_line_MHz": 1.51}, "O4": {"Vzz_1e21_V_per_m2": 7.66, "asymmetry": 0.26, "isotope": "17O", "quadrupole_coupling_size_MHz": 4.74, "highest_NQR_line_MHz": 1.4}, "O5": {"Vzz_1e21_V_per_m2": 7.67, "asymmetry": 0.26, "isotope": "17O", "quadrupole_coupling_size_MHz": 4.75, "highest_NQR_line_MHz": 1.41}, "O6": {"Vzz_1e21_V_per_m2": 8.29, "asymmetry": 0.1, "isotope": "17O", "quadrupole_coupling_size_MHz": 5.13, "highest_NQR_line_MHz": 1.54}, "O7": {"Vzz_1e21_V_per_m2": 8.27, "asymmetry": 0.05, "isotope": "17O", "quadrupole_coupling_size_MHz": 5.12, "highest_NQR_line_MHz": 1.53}, "O8": {"Vzz_1e21_V_per_m2": 7.89, "asymmetry": 0.08, "isotope": "17O", "quadrupole_coupling_size_MHz": 4.88, "highest_NQR_line_MHz": 1.46}, "O9": {"Vzz_1e21_V_per_m2": 7.75, "asymmetry": 0.06, "isotope": "17O", "quadrupole_coupling_size_MHz": 4.8, "highest_NQR_line_MHz": 1.44}, "O10": {"Vzz_1e21_V_per_m2": 8.01, "asymmetry": 0.24, "isotope": "17O", "quadrupole_coupling_size_MHz": 4.96, "highest_NQR_line_MHz": 1.47}, "O11": {"Vzz_1e21_V_per_m2": 8.11, "asymmetry": 0.24, "isotope": "17O", "quadrupole_coupling_size_MHz": 5.02, "highest_NQR_line_MHz": 1.49}, "O12": {"Vzz_1e21_V_per_m2": 8.16, "asymmetry": 0.03, "isotope": "17O", "quadrupole_coupling_size_MHz": 5.05, "highest_NQR_line_MHz": 1.51}}}, "structure": {"cell": {"a": 5.555, "b": 5.691, "c": 8.011, "alpha": 90.35, "beta": 90.38, "gamma": 91.66}, "sites": [["Ca", "1a", 0, 0, 0], ["Ca", "1a", 0.4909, 0.3951, 0.4963], ["La", "1a", 0.0164, 0.903, 0.4952], ["La", "1a", 0.5282, 0.4922, 0.9955], ["Fe", "1a", 0.0116, 0.4474, 0.2477], ["Fe", "1a", 0.5119, 0.9473, 0.7467], ["Sb", "1a", 0.0128, 0.4461, 0.7458], ["Sb", "1a", 0.5088, 0.9494, 0.245], ["O", "1a", 0.1054, 0.411, 0.9843], ["O", "1a", 0.208, 0.1707, 0.6902], ["O", "1a", 0.2272, 0.1438, 0.2922], ["O", "1a", 0.305, 0.6474, 0.6974], ["O", "1a", 0.3141, 0.6569, 0.2977], ["O", "1a", 0.4106, 0.9192, 0.0079], ["O", "1a", 0.5991, 0.9827, 0.4839], ["O", "1a", 0.7108, 0.2373, 0.1976], ["O", "1a", 0.7257, 0.2396, 0.7941], ["O", "1a", 0.7947, 0.7578, 0.1978], ["O", "1a", 0.8252, 0.7278, 0.8039], ["O", "1a", 0.908, 0.4774, 0.5096]], "relaxed_in": "r²SCAN+U (U = 2.5 eV on Fe)", "starting_structure": "a calculated one from the Materials Project"}, "ground_state": {"method": "r²SCAN+U", "program": "dft", "energy_above_hull_meV_per_atom": 21, "magnetic_order": "antiferromagnetic"}, "notes_on_the_results": {"notes": ["By Löwdin's projections, Sb1's p orbital along the axis of Vzz holds 0.60 electrons, and the two across it 0.60 each on average; Sb2's p orbital along the axis of Vzz holds 0.60 electrons, and the two across it 0.60 each on average. These counts move charge from anions to cations, so they compare only between sites with like neighbours, and to about 0.03 electron. In our tests an imbalance of under 0.2 electron followed the gradient poorly.", "The remaining notes are on the crystal's structure and ground state.", "The electrons with a U may settle in several states, and this is the lowest that a search found in this cell."]}, "run_times": {"this_property": ["r²SCAN+U single point with electric field gradients (40 atoms, 90 k-points, spin-polarised): 2.0 min on 16 vCPUs (AMD EPYC).", "r²SCAN+U single point (40 atoms, 90 k-points, spin-polarised): 3.4 min on 16 vCPUs (AMD EPYC).", "Together these used 86 vCPU-minutes."]}}